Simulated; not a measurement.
{"formula": "BaNiS2", "space_group": "Cmcm", "property": "band gap", "method": {"name": "HSE06, without phonons or spin–orbit coupling, but for the values that name the coupling", "program": "dft", "known_error": "In our tests on eight compounds of Cr, Fe, Co or Ni without moments, HSE06's gap was always wider than the measured one, by 0.5 to 2.3 eV, about as much as it lay above plain r²SCAN's."}, "notes": ["The change that spin–orbit coupling makes to the gap is from HSE06 made self-consistent with it."], "values": {"band_gap_eV": 1.66, "gap_type": "direct", "valence_top_at": "Γ", "conduction_bottom_at": "Γ", "least_direct_gap_eV": 1.66, "band_gap_with_spin_orbit_eV": 1.65, "least_direct_gap_with_spin_orbit_eV": 1.65}, "structure": {"cell": {"a": 6.734, "b": 10.799, "c": 5.276}, "sites": [["Ba", "4c", 0, 0.3482, 0.25], ["Ni", "4a", 0, 0, 0], ["S", "8g", 0.2236, 0.0897, 0.25]], "relaxed_in": "r²SCAN", "starting_structure": "a calculated one from the Alexandria database"}, "ground_state": {"method": "r²SCAN", "program": "dft", "energy_above_hull_meV_per_atom": 23, "band_gap_eV": 0.15, "magnetic_order": "none"}, "run_times": {"this_property": ["HSE06 single point with band energies, 2 runs (8 atoms): 14 s (64 k-points, bands at 1 k-point) and 15 s (105 k-points, bands at 3 k-points) on 16 vCPUs (AMD EPYC).", "r²SCAN+SOC single point with band energies (8 atoms, 72 k-points, with a search for the band edges over many further k-points): 10 s on 16 vCPUs (AMD EPYC).", "HSE06+SOC single point (8 atoms, 64 k-points): 1.7 min on 16 vCPUs (AMD EPYC).", "Together these used 38 vCPU-minutes."]}}